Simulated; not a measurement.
{"formula": "ScZnGaSi", "space_group": "Pmmm", "property": "optical response and colour of a metal", "method": {"name": "r²SCAN", "program": "dft", "known_error": "In our tests on 21 metals, its reflectance near 633 nm missed the measured one by 4 percentage points in the median, but by 19 to 28 in copper, TiN and AuAl₂, and in an earlier test by 38 in VN."}, "notes": ["The spectrum is that of independent particles, without local fields or spin–orbit coupling. The free electrons' damping isn't calculated, but taken as 0.1 eV. The transitions between bands are smeared by 0.1 eV, and their lifetimes, which would smooth peaks and dips, are left out.", "A reflectance is a flat surface's at normal incidence, and the colour is that of its mirror reflection in daylight. They and ε are means over polarisations. The film is free-standing and has that mean ε, and the sunlight is AM1.5G. The sphere is far smaller than the wavelength, and a value for a range is a mean over photon energy.", "The lowest plasmon is taken as the first energy at which ε₁ rises through zero with an ε₂ under 2, or under 5 if that zero is sharp. The strongest peak of energy loss can lie far higher. Over 8 eV ε₁ often grazes zero, so the plasmon can be many eV wide, and another zero could have counted. Its energy hasn't been tested against measurement."], "structure": {"cell": {"a": 3.922, "b": 3.972, "c": 4.107}, "sites": [["Sc", "1a", 0, 0, 0], ["Zn", "1g", 0, 0.5, 0.5], ["Ga", "1d", 0.5, 0, 0.5], ["Si", "1f", 0.5, 0.5, 0]], "relaxed_in": "r²SCAN", "starting_structure": "a calculated one from the Alexandria database"}, "values": {"unscreened_plasma_energy_of_free_electrons_eV": 6.8, "least_unscreened_plasma_energy_over_polarisations_eV": 6.61, "polarisation_of_plasmon_and_onset": "none, as they are those of the mean ε", "lowest_plasmon_eV": 15.42, "interband_onset_eV": null, "reflectance_percent": {"450 nm": 64, "550 nm": 66, "633 nm": 64, "650 nm": 64}, "permittivity_at_633_nm": {"ε1": -4.4, "ε2": 36}, "interband_ε2": {"0.5 eV": 27, "0.75 eV": 24, "1 eV": 20, "1.25 eV": 19, "1.5 eV": 27, "2 eV": 34, "3 eV": 15, "5 eV": 11}, "plasmonic_quality_−ε1/ε2_at_633_nm": 0.12, "colour_CIELAB": {"L*": 85, "a*": -1, "b*": 1, "C*": 2}, "sunlight_absorbed_by_an_opaque_piece_percent": 34, "daylight_through_a_10_nm_film_percent": 13, "width_of_hyperbolic_range_eV": 0.0, "absorption_of_a_small_sphere_in_water_um2_per_um3": {"400 to 700 nm": 11, "700 to 1350 nm": 4.9}, "mean_interband_ε2_from_800_to_2500_nm": 23}, "ground_state": {"method": "r²SCAN", "program": "dft", "energy_above_hull_meV_per_atom": 84, "magnetic_order": "none"}, "notes_on_the_results": {"notes": ["The free electrons' plasma energy is 6.80 eV (7.1 along a, 6.7 along b and 6.6 along c). The mean ε₁ first rises through zero at 1.33 eV, but with an ε₂ of 24 that is too damped to count as a plasmon. The lowest zero that is sharp, or has little loss, is the plasmon at 15.42 eV.", "Up to 8 eV, the mean ε₂ of the transitions between bands has a local peak of 36 at 1.9 eV. It is already over 1 at 0.3 eV, the lowest energy that is looked at, so no onset is given. A clear window, in which it stays under 1 just above the plasmon, is looked for only where the plasmon lies under 5 eV.", "At 633 nm, depending on the polarisation, it reflects 59% along a, 65% along b and 68% along c, a contrast of 8 points by the unrounded values.", "The absorption of a small sphere of it in water has no strong, clear peak between 0.5 and 5 eV, but rises to 49 μm² per μm³ by 5 eV. The sphere's plasmon needs ε₁ near −3.5 and a small ε₂.", "From 1.23 eV to 1.62 eV, ε₁ is negative for one polarisation and positive for another, and that is the widest of several such stretches. But to count as hyperbolic it has to be larger in size than ε₂ in both, and no such range is 0.05 eV wide. Within that stretch it comes nearest at 1.35 eV, where ε is −5.5 + 20i along a, 0.41 + 28i along b and 7.4 + 27i along c."]}, "run_times": {"this_property": ["r²SCAN single point with independent-particle optics (4 atoms, 896 k-points, 448-point k-mesh for the optics, 46 bands, k·p interpolation between the k-points): 42 s on 4 vCPUs (AMD EPYC)."]}}